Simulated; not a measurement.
{"material": "amorphous C₆₃H₁₈Si₁₃N₆ at 2.643 g/cm³", "nominal_atomic_percent": {"C": 63.0, "H": 18.0, "N": 6.0, "Si": 13.0}, "how_its_cells_were_made": "Learned potentials (NEPs) cooled 6 melts of about 115 atoms (starting temperature 4000 K) at 8.8 to 35 K/ps, at the stated density. Of several coolings of each, the amorphous one of lowest energy was annealed by the learned potential PET-MAD. The amorphous ones were 6 from NEP89. VASP, in r²SCAN+rVV10 without spin, then relaxed each glass's atoms at 0 K. Springs hindered gas molecules from forming while it was hot. The density is an input. So fast a quench leaves far more dangling bonds than a real film has, and the composition may really crystallise or unmix.", "cell": "Number 4 of 6. One cell's values scatter about the glass's.", "atoms_in_the_cell": {"C": 73, "H": 21, "N": 7, "Si": 15}, "structure": {"method": "A learned potential's quench, last relaxed in r²SCAN+rVV10 by our DFT code.", "cubic_cell_side_angstrom": 9.621, "positions_angstrom": {"C": [[3.98, 7.25, 6.31], [8.94, 3.68, 3.25], [8.11, 1.1, 0.84], [8.41, 8.12, 1.16], [6.93, 1.6, 7.05], [5.2, 7.08, 7.04], [3.09, 8.63, 2.85], [2.67, 5.8, 7.93], [2.71, 7.11, 2.74], [4.7, 2.25, 6.28], [3.15, 9.44, 8.8], [7.68, 5.15, 5.52], [5.1, 4.68, 6.38], [0.46, 7.75, 7.76], [5.86, 8.2, 7.41], [0.9, 8.84, 4.14], [5.19, 9.61, 7.51], [0.87, 1.34, 2.71], [1.32, 5.21, 3.61], [6.57, 3.01, 7.58], [6.32, 3.0, 3.94], [2.74, 0.36, 6.41], [6.91, 1.8, 1.3], [7.03, 7.57, 1.15], [5.83, 0.79, 1.7], [1.82, 0.03, 9.21], [8.05, 9.12, 7.91], [7.79, 8.0, 4.56], [8.69, 5.73, 4.68], [1.71, 0.08, 0.95], [3.06, 9.58, 1.6], [7.96, 6.87, 7.27], [9.35, 6.76, 7.24], [5.81, 5.75, 7.19], [3.85, 6.42, 0.62], [4.72, 5.6, 1.56], [7.47, 2.04, 4.29], [4.54, 7.71, 0.47], [3.05, 9.22, 5.2], [0.66, 0.33, 8.44], [8.32, 1.56, 9.09], [5.94, 6.33, 3.81], [8.16, 9.34, 4.64], [5.5, 9.55, 0.45], [2.51, 6.67, 1.29], [1.54, 6.64, 3.55], [2.83, 6.54, 6.78], [8.72, 9.6, 1.56], [5.85, 8.12, 0.66], [5.45, 8.58, 4.83], [8.86, 7.05, 4.43], [0.57, 7.49, 4.03], [5.89, 0.58, 8.77], [9.52, 0.11, 4.44], [7.33, 0.74, 8.24], [0.04, 4.74, 4.23], [5.64, 1.0, 6.44], [0.14, 1.39, 3.89], [9.59, 1.59, 8.31], [2.33, 9.13, 4.03], [5.39, 3.35, 6.78], [7.28, 8.05, 7.62], [0.57, 0.34, 1.73], [5.81, 0.4, 4.97], [7.25, 5.76, 6.81], [6.39, 7.62, 4.44], [7.18, 0.73, 4.54], [3.66, 0.02, 7.56], [3.97, 9.1, 0.39], [3.57, 5.42, 9.06], [8.9, 2.49, 4.21], [9.44, 8.95, 8.02], [4.14, 8.26, 5.33]], "H": [[1.25, 4.92, 2.56], [9.55, 6.07, 0.88], [1.69, 0.28, 6.74], [7.73, 1.69, 6.34], [6.15, 0.11, 2.5], [1.52, 7.71, 7.91], [4.15, 8.66, 3.12], [9.01, 7.56, 1.88], [1.65, 5.45, 8.06], [1.93, 5.75, 1.24], [8.0, 2.59, 9.13], [4.91, 4.57, 1.26], [4.54, 5.13, 8.69], [0.19, 5.86, 6.86], [1.96, 6.63, 6.14], [8.89, 7.94, 0.2], [9.25, 1.56, 7.26], [5.86, 5.5, 8.26], [8.29, 0.05, 2.55], [1.91, 7.4, 0.75], [4.06, 4.87, 6.18]], "N": [[1.52, 3.22, 6.69], [1.8, 3.09, 0.06], [9.15, 4.29, 8.71], [2.89, 3.34, 2.24], [4.45, 2.66, 0.47], [9.57, 3.65, 1.91], [7.29, 4.71, 1.33]], "Si": [[4.83, 1.88, 4.21], [4.18, 5.97, 3.29], [1.35, 2.74, 1.69], [7.27, 3.33, 2.39], [4.11, 1.66, 1.96], [8.09, 4.14, 7.32], [8.91, 4.78, 0.73], [3.26, 3.85, 0.48], [2.84, 2.33, 5.9], [6.45, 6.09, 1.95], [0.83, 3.16, 8.32], [5.9, 2.35, 9.33], [2.91, 4.05, 3.89], [6.15, 4.68, 4.74], [0.03, 3.52, 5.71]]}}, "density": {"method": "It's an input.", "g_per_cm3": 2.64}, "pressure": {"method": "The static pressure at that density, in r²SCAN+rVV10 by our DFT code.", "known_error": "It was within 1.5 GPa of VASP's in 19 films. It depends on the quench, and isn't a prediction of a deposited film's stress.", "caution": "Some of these results are doubtful; see the notes after them.", "gpa": 11.1, "notes_on_the_results": {"caution": ["At this density the quenched network is strongly compressed, so the values below aren't those of a film that is free of stress."]}}, "thermal_conductivity": {"method": "Calculated by the harmonic theory of Allen and Feldman, in r²SCAN+rVV10 without spin, by our plane-wave PAW DFT code. That relaxed the cell's atoms again at its volume, to 0.003 eV/Å, and found its force constants by perturbation theory, at 500 eV and the k-point (¼, ¼, ¼). They were interpolated to 4×4×4 wavevectors. The long-ranged forces of the Born charges are left out in this cell, where the filled and empty levels at that k-point, which may be a defect's, lie within 0.5 eV, and the levels there are smeared by 0.05 eV. A mode's diffusivity sums its couplings to the others by the heat flux, and we gave that sum's delta function a Gaussian's standard deviation of 2.4 meV, which is four spacings of the lower half of the modes. The modes have Bose–Einstein statistics, and the structure is frozen at every temperature. Anharmonicity, the long free paths of sound waves, any electrons' heat and a film's interfaces are left out.", "known_error": "It failed its check, and can read far too low. For 17 films of silicon nitride, silicon and carbon at room temperature, it gave a median 0.7 of the measured value, and 0.4 to 1.0 for eight in ten. It told them apart no better than one constant does. Hydrogenated silicon came out at a third of the measured value, and a bulk diamond-like carbon at under a tenth. Three carbon films read 0.8 to 1.5 at room temperature, and 0.4 to 0.9 at 100 K.", "cautions": ["Some of these results are doubtful; see the notes after them."], "at_300_k_w_per_m_k": 1.31, "along_x_y_and_z_at_300_k_w_per_m_k": [1.48, 1.42, 1.03], "by_temperature_w_per_m_k": {"100 K": 0.435, "150 K": 0.717, "200 K": 0.957, "250 K": 1.15, "300 K": 1.31, "400 K": 1.53, "500 K": 1.68, "600 K": 1.77}, "notes_on_the_results": {"cautions": ["In this cell, halving or doubling the Gaussian changes the value at 100 K by 21%."]}}, "run_times": ["r²SCAN+rVV10 relaxation, perturbation theory and Allen–Feldman sums in our DFT code (116 atoms): 472 s on 16 vCPUs (AMD EPYC)."]}